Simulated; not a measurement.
{"material": "amorphous Sn₅₇In₄₃ oxide", "nominal_atomic_percent": {"In": 15.44, "O": 64.09, "Sn": 20.47}, "how_its_cells_were_made": "The learned potential PET-MAD-S 1.6 cooled 6 melts of about 103 atoms (starting temperature 3400 to 4000 K) at 75 to 250 K/ps, with its pressure corrected to DFT's, to 45% of their starting temperature, and then to 300 K in a few ps. VASP, in r²SCAN+rVV10 without spin, then relaxed each glass's atoms and volume at 0 K. Springs kept the hot anions from pairing. So fast a quench leaves more disorder than a real glass has, and the composition may really crystallise or unmix.", "cells": 6, "density": {"method": "The volume that VASP's r²SCAN+rVV10 gave after the learned potential's quench.", "known_error": "It was 4% from the measured density (root mean square) in 45 oxide glasses and dense films.", "g_per_cm3": 6.65}, "thermal_conductivity": {"method": "Calculated by the harmonic theory of Allen and Feldman, in r²SCAN+rVV10 without spin, by our plane-wave PAW DFT code. That relaxed each cell's atoms again at its volume, to 0.003 eV/Å, and found its force constants by perturbation theory, at 500 eV and Γ. They were interpolated to 4×4×4 wavevectors, with the long-ranged forces of the Born charges. A mode's diffusivity sums its couplings to the others by the heat flux, and we gave that sum's delta function a Gaussian's standard deviation of 0.99 to 1 meV, which is four spacings of the lower half of the modes. The modes have Bose–Einstein statistics, and the structure is frozen at every temperature. Anharmonicity, the long free paths of sound waves, any electrons' heat and a film's interfaces are left out.", "known_error": "It usually reads low, and it failed its check on films. For about 55 bulk oxide glasses at room temperature, it gave a median 0.8 of the measured value, and 0.65 to 1.1 for eight in ten. About a quarter of those were measured as diffusivities, which we multiplied by our own heat capacities. For 19 oxide and nitride films the median was 0.8 too, but that range was 0.5 to 1.6, and it predicted the changes between one laboratory's films no better than assuming none. In–Zn and In–Ga–Zn oxides read 0.45 to 0.75, and no oxide of Hf or Zr could be checked. Other temperatures are nearly unchecked, and the cold values can be much lower still, as Si₃N₄'s was at 100 K.", "numerical_tests": "In tests on three to fourteen oxide cells each, other k-points, a higher cutoff or HSE06 moved the value at 300 K by under 2%. Twice the atoms moved Al₂O₃'s by 2%, and SiO₂'s by −1 ± 8%. VASP's force constants, with our own sum, agreed within 3% in two cells.", "at_300_k_w_per_m_k": 0.792, "its_standard_error_over_the_cells": 0.02, "by_cell_at_300_k_w_per_m_k": {"1": 0.768, "2": 0.843, "3": 0.764, "4": 0.768, "5": 0.774, "6": 0.839}, "thermal_diffusivity_at_300_k_mm2_per_s": 0.325, "by_temperature_w_per_m_k": {"100 K": 0.44, "150 K": 0.579, "200 K": 0.677, "250 K": 0.745, "300 K": 0.792, "400 K": 0.851, "500 K": 0.883, "600 K": 0.902}}, "minimum_thermal_conductivity": {"method": "Cahill and Pohl's formula, for comparison, with the speeds of sound from Voigt's averages of VASP's r²SCAN+rVV10 elastic constants. For those a learned potential proposed how the ions follow a strain.", "known_error": "For about 75 oxides and nitrides, the value at 300 K was a median 1.0 times the measured one, and 0.7 to 1.6 for eight in ten. Such cells' Young's moduli average about a fifth under the measured ones, so the speeds are probably a tenth low.", "longitudinal_and_transverse_speeds_km_per_s": [5.09, 2.61], "at_300_k_w_per_m_k": 0.92, "at_high_temperature_w_per_m_k": 1.0}, "thermodynamics": {"method": "Our harmonic sums over the same r²SCAN+rVV10 modes of our DFT code, at constant volume.", "known_error": "They weren't checked against measurements. They leave out anharmonicity, expansion, the glass transition and the configurational entropy.", "heat_capacity_j_per_g_k": {"100 K": 0.159, "150 K": 0.234, "200 K": 0.292, "250 K": 0.335, "300 K": 0.367, "400 K": 0.406, "500 K": 0.429, "600 K": 0.442}, "vibrational_entropy_at_300_k_j_per_k_and_mole_of_atoms": 20.9, "zero_point_energy_mev_per_atom": 65.4}, "vibrations": {"method": "Our sums over the same harmonic r²SCAN+rVV10 modes and Allen–Feldman diffusivities of our DFT code, with the cells pooled. A participation ratio is 1 where all atoms share a mode's energy equally.", "known_error": "They weren't checked against measurements. In four cells of various glasses, VASP's wavenumbers agreed within about 5 cm⁻¹ (root mean square). So small a cell describes the lowest band poorly, and overstates a localised mode's participation ratio.", "columns": ["per cent of the modes", "their mean diffusivity in mm²/s", "per cent of the conductivity at 300 K", "their mean participation ratio at Γ", "per cent of the infrared intensity at Γ, by the Born charges of every cell"], "by_wavenumber_per_cm": {"0 to 50": [1.8, 0.821, 5.9, 0.18, 0.2], "50 to 100": [8.3, 0.508, 16.6, 0.27, 1.1], "100 to 150": [11.0, 0.441, 18.9, 0.32, 2.2], "150 to 200": [9.8, 0.395, 14.6, 0.37, 4.2], "200 to 250": [9.2, 0.311, 10.4, 0.38, 5.8], "250 to 300": [7.8, 0.227, 6.2, 0.37, 8.8], "300 to 350": [5.7, 0.187, 3.5, 0.27, 8.5], "350 to 400": [5.9, 0.199, 3.6, 0.24, 10.5], "400 to 450": [6.2, 0.231, 4.1, 0.26, 13.0], "450 to 500": [6.4, 0.273, 4.6, 0.27, 13.0], "500 to 550": [6.3, 0.267, 4.1, 0.26, 11.0], "550 to 600": [5.7, 0.244, 3.1, 0.24, 7.0], "600 to 650": [5.5, 0.214, 2.4, 0.21, 6.3], "650 to 700": [4.7, 0.173, 1.5, 0.16, 4.3], "700 to 750": [3.5, 0.093, 0.5, 0.1, 2.5], "750 to 800": [1.7, 0.032, 0.1, 0.04, 1.1], "800 to 850": [0.4, 0.015, 0.0, 0.02, 0.6]}}, "dielectric_response": {"method": "Perturbation theory in r²SCAN+rVV10 by our DFT code, on a shifted 2×2×2 mesh, with the ions' part from the harmonic modes at Γ. One soft mode can dominate that part in a cell, so these are medians over every cell.", "known_error": "These weren't themselves checked against measurements. In 356 oxide cells both constants were a median 2% above those of a method in VASP, whose static constant erred by about 25% against measured oxides. That one was 1.6 to 1.8 times too high for five of nine films with much La or Zr, and only 0.4 to 0.6 of the four highest measured constants, those of Nb₂O₅, SrTa₂O₆, LaLuO₃ and a bismuth borate.", "electronic_dielectric_constant": 4.36, "static_dielectric_constant": 15.1, "mean_born_charges_e": {"In": 3.33, "O": -2.1, "Sn": 4.06}}, "notes_on_the_results": {"remarks": ["1 of the 6 melts showed Bragg peaks at first, and ended amorphous only when cooled again, faster."]}, "run_times": ["r²SCAN+rVV10 relaxation, perturbation theory with a field and Allen–Feldman sums in our DFT code, 6 runs (103 atoms): 650 to 791 s each on 16 vCPUs (AMD EPYC)."]}